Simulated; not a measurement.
{"formula": "Ca3N4", "space_group": "C2/m", "property": "relaxed structure and formation energy", "method": {"name": "r²SCAN", "program": "dft", "known_error": "On compounds other than oxides and halides in our tests, it missed measured formation enthalpies by 0.06 eV per atom and volumes by 1.6% on average. Its competing phases and elements may have used any of our builds. Put on one zero, their energies agreed within 0.13 meV per atom in nine of ten, but about one magnetic run in fifty ended in another state."}, "notes": ["A learned potential took the relaxation's first steps, and DFT finished it. No distortion of lower symmetry was looked for, except any that an order of spins or orbitals brings, so the crystal may be unstable against one.", "The hull is built from a list of measured and predicted phases of these elements, in the same method. Most of those were relaxed by a learned potential and then loosely by DFT, which in a few left the potential's cell as it was.", "A label such as Ca1 counts that element's sites, in the structure's order.", "The formation energy is relative to fcc Ca and N₂ molecules.", "Our list of phases has no other structure of this formula, so none was compared."], "caution": "Some of these results are doubtful; see the notes after them.", "values": {"formation_energy_eV_per_atom": -0.653, "energy_above_hull_meV_per_atom": 114, "cohesive_energy_eV_per_atom": 4.28, "band_gap_eV": 0.0, "states_at_fermi_level_per_eV_per_atom": 0.25, "unenhanced_sommerfeld_coefficient_mJ_per_K2_per_mol_of_atoms": 0.6, "density_g_per_cm3": 2.71, "volume_Å3_per_atom": 15.42, "magnetic_order": "none", "dimensions_of_bonding": 3, "is_polar": false, "nearest_neighbours_Å": {"N–N": 1.14, "Ca–N": 2.33}, "neighbours": {"Ca1": "6 N (4 at 2.59 and 2 at 2.64 Å) [CaN₆ octahedron]", "Ca2": "6 N (4 at 2.33 to 2.52 and 2 at 2.94 Å) [2 more N at 3.08 Å]", "N1": "1 N at 1.14 Å and 3 Ca (1 at 2.52 and 2 at 2.94 Å)", "N2": "6 Ca at 2.33 to 2.64 Å"}, "shortest_distances_of_other_pairs_Å": {"Ca–Ca": 3.27}, "lowest_mixture_of_other_formulas": [{"formula": "CaN", "space_group": "C2/m", "share_of_atoms": 0.571, "formation_energy_eV_per_atom": -0.856, "structure_is_by_analogy": true}, {"formula": "CaN2", "space_group": "I4/mmm", "share_of_atoms": 0.429, "formation_energy_eV_per_atom": -0.648, "structure_is_from": "the Materials Project"}], "energy_above_that_mixture_meV_per_atom": 114}, "structure": {"cell": {"a": 6.451, "b": 3.615, "c": 9.258, "beta": 89}, "sites": [["Ca", "2a", 0, 0, 0], ["Ca", "4i", 0.3411, 0, 0.7294], ["N", "4i", 0.0725, 0, 0.5345], ["N", "4i", 0.3306, 0, 0.1644]], "relaxed_in": "r²SCAN", "before_relaxation": {"source": "a calculated one from the Alexandria database", "space_group": "C2/m", "cell": {"a": 6.436, "b": 3.631, "c": 9.66, "beta": 90.03}, "sites": [["Ca", "2a", 0, 0, 0], ["Ca", "4i", 0.3338, 0, 0.7366], ["N", "4i", 0.0699, 0, 0.5377], ["N", "4i", 0.3337, 0, 0.1596]]}}, "notes_on_the_results": {"notes": ["The states at the Fermi level are averaged over about 0.1 eV. Its bands overlap so little that this average may be what gives it most of them, so they and the Sommerfeld coefficient are only rough.", "Through its 6 N, Ca1 shares edges with 12 Ca, and corners with 6 Ca (Ca–N–Ca 169 to 170°). Through its 6 N, Ca2 shares edges with 9 Ca, and corners with 3 Ca (Ca–N–Ca 169 to 170°).", "No lower state came from starting with parallel or opposed spins. The first, coarse run had moments, which died in the relaxation.", "It has no gap, as the valence and conduction bands overlap, by at least 0.03 eV."]}, "run_times": {"relaxation_and_ground_state": ["The learned potential PET-MAD, first guess at the structure, which DFT may not use (7 atoms): 15 s on 4 vCPUs (AMD EPYC).", "r²SCAN single point, 7 runs (7 atoms): from 5 s (320 k-points, light settings) to 28 s (300 k-points, spin-polarised, light settings) on 4 vCPUs, summing to 89 s.", "r²SCAN single point, 4 runs (14 atoms, spin-polarised, light settings): from 6 s (160 k-points) to 11 s (150 k-points) on 16 vCPUs (AMD EPYC), summing to 35 s.", "r²SCAN relaxation, 2 runs (7 atoms, 384 k-points, spin-polarised, 10 steps): 23 to 32 s each on 16 vCPUs.", "r²SCAN single point with band energies, 2 runs (7 atoms, 432 k-points): 10 s (bands at 524 k-points) and 13 s (bands at 1,894 k-points) on 16 vCPUs (AMD EPYC).", "r²SCAN single point with band energies, 2 runs (7 atoms, 432 k-points): 8 s (bands at 37 k-points) and 8 s (bands at 15 k-points) on 4 vCPUs (AMD EPYC).", "Together these used 38 vCPU-minutes."]}}